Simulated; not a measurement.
{"formula": "Ag2BiAsS4", "space_group": "Imma", "property": "spin–orbit splittings at the band edges", "method": {"name": "r²SCAN with spin–orbit coupling", "program": "dft", "known_error": "In our tests on 11 semiconductors with no atom heavier than tellurium, r²SCAN's split-off energies were typically 5% under the measured ones (in Carrier and Wei, arXiv:cond-mat/0403409), while its gaps are usually too narrow, and its spin splittings have had only one test against measurement (Sakano et al., arXiv:1205.3005)."}, "notes": ["The bands, and so the gap, were made self-consistent with spin–orbit coupling, with no atom moved.", "The crystal has an inversion, which with time reversal keeps every level twofold, so no band's spins are split.", "Coordinates of k are in the reciprocal axes of the conventional cell.", "The remaining notes are on the crystal's structure and ground state.", "r²SCAN puts Cu's and Ag's filled d levels too high, so such a compound's gap is typically 0.6 to 1.1 eV too narrow, and can close."], "caution": "Some of these results are doubtful; see the notes after them.", "values": {"r²SCAN_gap_without_the_coupling_eV": 0.2, "r²SCAN_gap_with_the_coupling_eV": 0.18, "valence_top_at": "zone-boundary point k = (0, 0, 1)", "conduction_bottom_at": "near k = (0.46, 0, 0.46)", "valence_spin_splitting_meV": 0, "valence_spin_splitting_coefficient_α_eV_Å": 0, "conduction_spin_splitting_meV": 0, "conduction_spin_splitting_coefficient_α_eV_Å": 0}, "structure": {"cell": {"a": 7.645, "b": 7.909, "c": 10.963}, "sites": [["Ag", "4a", 0, 0, 0], ["Ag", "4c", 0.25, 0.25, 0.25], ["Bi", "4b", 0, 0, 0.5], ["As", "4d", 0.25, 0.25, 0.75], ["S", "8h", 0, 0.0174, 0.7546], ["S", "8i", 0.2416, 0.25, 0.9922]], "relaxed_in": "r²SCAN", "starting_structure": "a calculated one from the Alexandria database"}, "ground_state": {"method": "r²SCAN", "program": "dft", "energy_above_hull_meV_per_atom": 91, "magnetic_order": "none"}, "notes_on_the_results": {"notes": ["In so narrow a gap the coupling may have inverted the bands, which this calculation doesn't check.", "Without the coupling, neither edge is a threefold level that lies clear of the other bands, so no split-off energy is given."]}, "run_times": {"this_property": ["r²SCAN+SOC single point with band energies (16 atoms, 48 k-points, with a search for the band edges over many further k-points): 20 s on 16 vCPUs (AMD EPYC)."]}}